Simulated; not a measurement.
{"formula": "K4BiNp3S8", "space_group": "R-3m", "property": "effective masses", "method": {"name": "r²SCAN+rVV10 without spin–orbit coupling or phonons, as the bare bands' conductivity masses, averaged over each edge's carriers at 300 K", "program": "The DFT code and BoltzTraP2 26.3.1", "known_error": "We have no test on magnets or on f bands, whose masses depend strongly on the functional."}, "notes": ["A carrier's mass is the harmonic mean over directions.", "The distance to the next band is the least at one k-point, among the states within 0.1 eV of the edge.", "A density-of-states mass is that of one band with both spins which would hold as many carriers.", "Spin–orbit coupling splits a degenerate valence top, and can make the holes' density-of-states mass lighter.", "The moments are held in their order, which a real crystal may have lost at 300 K. Another order, even of nearly the same energy, can halve or double a heavy mass.", "The calculated cell is nearly 4 copies of a smaller one. That folds the bands, so the next band can be the same one, brought from another wavevector.", "In reality an actinide's 5f bands are much changed by spin–orbit coupling and by correlation, which are left out, so the figures for any edge that is made of them are only a rough guide.", "The remaining notes are on the crystal's structure and ground state.", "A partly filled 5f shell has several states in r²SCAN, and a calculation can end in one that is up to 0.1 eV per atom above the lowest, with another gap and another ranking of the magnetic orders.", "The ground state's moments on neptunium are the spins alone, without the orbital moments that spin–orbit coupling brings. The real moments on neptunium, and their order, may be quite different, or they may vanish.", "r²SCAN puts the filled 5f levels of neptunium too high and the empty ones too low, so the real gap may be much wider than r²SCAN's.", "The ground state's two gaps alone don't show whether spin–orbit coupling has inverted the bands.", "With spin–orbit coupling a gap in r²SCAN+rVV10 is usually too narrow, unless the bands are inverted, so it needn't be nearer the real one than the gap without.", "r²SCAN+rVV10 can choose the wrong magnetic order, or give one to a crystal that really has none."], "caution": "Some of these results are doubtful; see the notes after them.", "structure": {"cell": {"a": 8.281, "c": 21.828}, "sites": [["K", "3a", 0, 0, 0], ["K", "9e", 0.5, 0, 0], ["Bi", "3b", 0, 0, 0.5], ["Np", "9d", 0.5, 0, 0.5], ["S", "6c", 0, 0, 0.2361], ["S", "18h", 0.1655, 0.8345, 0.0964]], "relaxed_in": "r²SCAN+rVV10", "starting_structure": "a calculated one from the Alexandria database"}, "values": {"electron_mass_mₑ": 0.71, "electron_masses_by_direction_mₑ": {"in the ab plane": 0.64, "along c": 0.9}, "electron_density_of_states_mass_mₑ": 0.78, "effective_density_of_conduction_states_at_300_K_per_cm3": 1.7e+19, "distance_to_the_next_conduction_band_of_its_spin_eV": 0.0, "distance_to_the_conduction_bottom_of_the_other_spin_eV": 0.25, "hole_mass_mₑ": 1.7, "hole_masses_by_direction_mₑ": {"in the ab plane": 1.1, "along c": 29}, "hole_density_of_states_mass_mₑ": 2.6, "effective_density_of_valence_states_at_300_K_per_cm3": 1.1e+20, "distance_to_the_next_valence_band_of_its_spin_eV": 0.0, "distance_to_the_valence_top_of_the_other_spin_eV": 2.03}, "ground_state": {"method": "r²SCAN+rVV10", "program": "dft", "energy_above_hull_meV_per_atom": 0, "magnetic_order": "ferromagnetic", "kind_of_order_is_decided_in_this_method": false}, "notes_on_the_results": {"notes": ["Spin–orbit coupling, which is left out, takes much of r²SCAN+rVV10's gap, so the real masses may be far from these, and even several times lighter.", "Two bands of one spin meet at the conduction bottom, to within 5 meV.", "Two bands of one spin meet at the valence top, to within 5 meV.", "The gap of these bands, 0.75 eV, is well under HSE06's, 1.62, so their edges may be other states than the real ones, or have other shapes.", "The remaining notes are on the crystal's structure and ground state.", "The magnetic order is undecided, since the lowest states are too close to rank with confidence.", "The gap depends on the order: in r²SCAN+rVV10 and on the same k-points, another state, with opposed spins and no net moment, has a gap that is 0.16 eV wider."]}, "run_times": {"this_property": ["r²SCAN+rVV10 single point with band energies, 6 runs (16 atoms, 98 k-points, spin-polarised): from 2.9 min (bands at 19 k-points) to 4.5 min (bands at 320 k-points) on 16 vCPUs (Intel Xeon), summing to 23 min.", "BoltzTraP2, band interpolation and Boltzmann transport (16 atoms, 11 bands, 421 irreducible k-points): 16 s on 4 vCPUs (AMD EPYC).", "Together these used 6.2 vCPU-hours."]}}